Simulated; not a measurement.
{"formula": "Ba2Te3", "space_group": "P-1", "property": "Seebeck coefficient against doping and temperature", "of": {"carriers": "holes"}, "method": {"name": "Boltzmann equation at a constant relaxation time, on HSE06's bands with spin–orbit coupling, as our own script fitted them to its levels and r²SCAN's", "program": "The DFT code and BoltzTraP2 26.3.1", "known_error": "In our only tests with gaps over 1 eV in r²SCAN, on three oxides and TiCoSb, whose gaps reach 2.2 eV, it fell short of all 14 measured coefficients, typically by a third."}, "notes": ["BoltzTraP2 interpolated the bands from 637 k-points that symmetry leaves distinct, and misses further points near the edges by about 2 meV.", "Each mass is that of one parabolic band with as many holes and the same conductivity or Seebeck coefficient.", "The values without an axis are for grains of all orientations side by side. In so low a symmetry the axes are the conductivity's principal ones, which are found anew at each doping and temperature.", "While one sign of carrier conducts, the coefficient depends on how the relaxation time changes with energy, and not on its length. The second set of values has scattering in proportion to the density of states, which in doped crystals missed measurements by more, nearly always falling short, and sometimes had the wrong sign.", "Doping only moves the Fermi level in the static crystal's bands, which is crude at 10²¹ per cm³. Phonon drag and polarons are left out, and whether the crystal can be so doped or so heated isn't calculated.", "The remaining notes are on the crystal's structure and ground state.", "Without spin–orbit coupling, a narrow gap in r²SCAN+rVV10 of a compound of Sb, Te, Hg or Tl can be too wide as well as too narrow."], "caution": "Some of these results are doubtful; see the notes after them.", "values": {"net_doping_per_cm3": [1e+18, 1e+19, 1e+20, 1e+21], "seebeck_coefficient_microvolt_per_K": {"300 K": [575, 378, 197, 72], "600 K": [686, 488, 295, 128], "900 K": [738, 546, 350, 167]}, "seebeck_coefficient_with_scattering_by_density_of_states_microvolt_per_K": {"300 K": [498, 302, 126, 45], "600 K": [610, 413, 224, 85], "900 K": [661, 481, 287, 124]}, "seebeck_coefficient_by_axis_microvolt_per_K": {"best conducting": {"300 K": [559, 363, 182, 63], "600 K": [665, 467, 275, 121], "900 K": [724, 532, 338, 180]}, "second": {"300 K": [593, 396, 212, 78], "600 K": [706, 509, 314, 132], "900 K": [750, 560, 360, 151]}, "third": {"300 K": [617, 420, 234, 87], "600 K": [719, 521, 324, 136], "900 K": [756, 559, 361, 164]}}, "conductivity_over_relaxation_time_1e18_per_ohm_m_s": {"300 K": [0.034, 0.34, 3.2, 26], "600 K": [0.029, 0.29, 2.8, 25], "900 K": [0.026, 0.26, 2.6, 24]}, "conductivity_over_relaxation_time_by_axis_1e18_per_ohm_m_s": {"best conducting": {"300 K": [0.063, 0.62, 5.7, 38], "600 K": [0.046, 0.46, 4.4, 36], "900 K": [0.038, 0.38, 3.7, 35]}, "second": {"300 K": [0.029, 0.29, 2.9, 27], "600 K": [0.029, 0.29, 2.9, 27], "900 K": [0.029, 0.28, 2.8, 26]}, "third": {"300 K": [0.011, 0.11, 1.1, 14], "600 K": [0.012, 0.12, 1.3, 13], "900 K": [0.013, 0.13, 1.3, 13]}}, "undoped_seebeck_coefficient_microvolt_per_K": {"900 K": -514}, "undoped_seebeck_coefficient_with_scattering_by_density_of_states_microvolt_per_K": {"900 K": -736}, "undoped_seebeck_coefficient_by_axis_microvolt_per_K": {"best conducting": {"900 K": -724}, "second": {"900 K": 547}, "third": {"900 K": 302}}, "undoped_conductivity_over_relaxation_time_1e18_per_ohm_m_s": {"900 K": 0.0035}, "undoped_conductivity_over_relaxation_time_by_axis_1e18_per_ohm_m_s": {"best conducting": {"900 K": 0.0087}, "second": {"900 K": 0.0012}, "third": {"900 K": 0.00066}}, "undoped_carriers_of_each_sign_per_cm3": {"900 K": 2.9e+16}, "fermi_level_below_the_valence_band_top_eV": {"300 K": [-0.11, -0.05, 0.02, 0.15], "600 K": [-0.28, -0.16, -0.03, 0.14], "900 K": [-0.47, -0.29, -0.11, 0.11]}, "conductivity_mass_in_electron_masses": {"300 K": [0.83, 0.83, 0.87, 1.1], "600 K": [0.97, 0.97, 0.99, 1.1], "900 K": [1.1, 1.1, 1.1, 1.2]}, "seebeck_mass_in_electron_masses": {"300 K": [1.9, 1.9, 2.0, 2.5], "600 K": [2.2, 2.2, 2.3, 2.4], "900 K": [2.3, 2.3, 2.3, 2.4]}, "highest_power_factor_over_relaxation_time_1e10_W_per_m_K2_s": {"300 K": 15, "600 K": 42, "900 K": 68}, "doping_at_that_power_factor_per_cm3": {"300 K": 5e+20, "600 K": 8e+20, "900 K": 1e+21}, "seebeck_coefficient_at_that_power_factor_microvolt_per_K": {"300 K": 108, "600 K": 140, "900 K": 167}, "gap_of_these_bands_eV": 1.41}, "structure": {"cell": {"a": 5.289, "b": 5.881, "c": 7.133, "alpha": 84.03, "beta": 78.66, "gamma": 73.53}, "sites": [["Ba", "2i", 0.3325, 0.2874, 0.2334], ["Te", "1a", 0, 0, 0], ["Te", "2i", 0.3014, 0.3077, 0.7226]], "relaxed_in": "r²SCAN+rVV10", "starting_structure": "a calculated one from the Alexandria database"}, "ground_state": {"method": "r²SCAN+rVV10", "program": "dft", "energy_above_hull_meV_per_atom": 72, "magnetic_order": "none"}, "notes_on_the_results": {"notes": ["The bands are r²SCAN's, corrected by a fit to HSE06's own levels at 75 k-points. Near the edges the fit misses a point that is left out of it by about 8 meV, on average.", "The bands have a gap of 1.41 eV, against a gap of 1.05 eV in r²SCAN with spin–orbit coupling.", "Within 0.3 eV of their top, the valence bands have maxima at the zone-boundary point k = (0.5, 0, 0) (one valley), at the zone-boundary point k = (0.5, 0.5, 0.5) (one valley, 0.02 eV lower), at the zone-boundary point k = (0, 0.5, 0) (one valley, 0.08 eV lower) and at the zone-boundary point k = (0, 0.5, 0) (one valley, 0.19 eV lower). Here k is in the reciprocal axes of the conventional cell. Valleys with a barrier of under 15 meV between them count as one.", "At 900 K and light doping, the undoped crystal's own electrons and holes shrink the second set's values, which then hang on the gap.", "The undoped values hang on the gap, and the coefficient above all on the assumption that electrons and holes have the same relaxation time. At 900 K they hold only for a perfect crystal, since a real one's defects can outnumber so few carriers. At 300 and 600 K the gap is too wide for the sums to give them.", "The highest power factor is sought among the dopings of 10¹⁷ to 10²¹ per cm³ that give the coefficient the carriers' own sign, and leave the Fermi level within 0.5 eV of the gap. At 900 K it is still rising at one of those limits."]}, "run_times": {"this_property": ["r²SCAN single point, 2 runs (5 atoms): 8 s (60 k-points) and 19 s (210 k-points) on 4 vCPUs (AMD EPYC).", "r²SCAN single point with band energies, 3 runs (5 atoms, 60 k-points): from 9 s (bands at 30 k-points) to 18 s (bands at 186 k-points) on 4 vCPUs (AMD EPYC), summing to 43 s.", "r²SCAN+SOC single point with band energies, 8 runs (5 atoms, 60 k-points): from 5 s (bands at 7 k-points) to 44 s (bands at 154 k-points) on 16 vCPUs, summing to 2.5 min.", "Gaussian-process model of a hybrid's correction to the bands, 4 runs: 1 to 2 s each on 4 vCPUs (AMD EPYC), summing to 5 s.", "HSE06+SOC single point with band energies, 3 runs (5 atoms, 30 k-points, light settings): from 97 s to 2.3 min (both of those: bands at 18 k-points) on 16 vCPUs (Intel Xeon), summing to 6.0 min.", "BoltzTraP2, band interpolation and Boltzmann transport (5 atoms, 6 bands, 637 irreducible k-points): 8 s on 4 vCPUs (AMD EPYC).", "BoltzTraP2, band interpolation and search for valleys (5 atoms, 6 bands, 637 irreducible k-points): 6 s on 4 vCPUs (AMD EPYC).", "Together these used 2.4 vCPU-hours."]}}